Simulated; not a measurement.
{"formula": "Pd2VO6", "space_group": "P4_2/mnm", "property": "effective masses", "method": {"name": "r²SCAN without spin–orbit coupling or phonons, as the bare bands' conductivity masses, averaged over each edge's carriers at 300 K", "program": "The DFT code and BoltzTraP2 26.3.1", "known_error": "Our tests don't cover masses that fail their checks, or that are from a gap under 0.1 eV."}, "notes": ["The remaining notes are on the crystal's structure and ground state.", "r²SCAN can choose the wrong magnetic order, or give one to a crystal that really has none."], "caution": "Some of these results are doubtful; see the notes after them.", "values": {"electron_mass_mₑ": null, "hole_mass_mₑ": null}, "structure": {"cell": {"a": 4.522, "c": 9.105}, "sites": [["Pd", "4e", 0, 0, 0.3327], ["V", "2a", 0, 0, 0], ["O", "4f", 0.2994, 0.2994, 0], ["O", "8j", 0.3108, 0.3108, 0.3409]], "relaxed_in": "r²SCAN", "starting_structure": "a calculated one from the Alexandria database"}, "ground_state": {"method": "r²SCAN", "program": "dft", "energy_above_hull_meV_per_atom": 48, "magnetic_order": "antiferromagnetic"}, "notes_on_the_results": {"notes": ["Carrier masses, by BoltzTraP2 on the DFT code's bands in r²SCAN without spin–orbit coupling, whose gap is 0.08 eV. They are averaged over the carriers in all of a band edge's valleys at 300 K, with one relaxation time, and over magnetic domains. The figures in these notes are only a guide, and aren't given as values.", "Electrons: 1.22 mₑ in the ab plane and 3.80 along c, with a harmonic mean of 1.58. Their density-of-states mass, with all bands and valleys, is 3.68 mₑ. At the edge's own wavevector, the next band of its spin lies 0.06 eV higher. Among the states within 0.1 eV of the edge, that vertical distance falls to zero.", "Holes: 1.31 mₑ in the ab plane and 3.91 along c, with a harmonic mean of 1.68. Their density-of-states mass, with all bands and valleys, is 2.72 mₑ. At the edge's own wavevector, the next band of its spin lies 0.39 eV lower. Among the states within 0.1 eV of the edge, that vertical distance falls to about 0.05 eV.", "The magnetic cell is twice as large as the crystal's primitive cell. That folds the bands, so the next band can be the same one, brought from another wavevector.", "With a gap under 0.1 eV the masses are unsure, since a slight error in the levels could close it, or change a light mass greatly.", "The remaining notes are on the crystal's structure and ground state.", "Without a U, the gap in r²SCAN of a compound with moments on an open d shell can be several times too narrow."]}, "run_times": {"this_property": ["r²SCAN single point with band energies, 7 runs (36 atoms, 256 k-points, spin-polarised): from 56 s (bands at 2 k-points) to 6.3 min (bands at 320 k-points) on 16 vCPUs (AMD EPYC), summing to 25 min.", "BoltzTraP2, band interpolation and Boltzmann transport (36 atoms, 14 bands, 642 irreducible k-points): 21 s on 4 vCPUs (AMD EPYC).", "Together these used 6.7 vCPU-hours."]}}